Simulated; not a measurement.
{"formula": "Ti2Fe3Pt4", "space_group": "C2/m", "property": "magnetocrystalline anisotropy and orbital moments", "method": {"name": "r²SCAN with spin–orbit coupling, in the projected form, by second variation, summed by tetrahedra, without the spins' canting", "program": "dft", "known_error": "On 20 ferromagnetic metals in our tests, given their measured structures and orders, it had the measured easy direction for 16 and the anisotropy constant within a factor of two for 10, but another order can reverse its sign. r²SCAN has no unique form for spins that can tilt. On 60 random magnets with small cells, in the DFT code but with smearing, older PAW data and coarser k-meshes, the spin–orbit part in its multicollinear form, which we trust less, differed from the projected form's by a median of 21%, and had the other sign for 6."}, "notes": ["The anisotropy field is 2K/M, the magnetic hardness is √(K/μ₀M²), and the bound on the energy product is for a coercivity as large as that field.", "With so heavy an element, second variation can be a third off a self-consistent result.", "The anisotropy is for 0 K, and includes the dipolar energy. We haven't tested the orbital moments against measurements.", "An element's sites are numbered as they come in the structure.", "The remaining notes are on the crystal's structure and ground state.", "r²SCAN puts the magnetic metals Cr, Fe and Co too low in energy beside many of their compounds, so one that has been made can seem unstable, most of all where that element is among its competing phases.", "r²SCAN can give a metal moments that are too large, or that the real one lacks, and can choose the wrong order."], "values": {"anisotropy_constant_MJ_per_m3": 2.74, "anisotropy_energy_meV_per_magnetic_atom": 0.73, "easy_axis": "[0.79 0 1]", "hard_axis": "[4 0 −3]", "direction_is_clear_of_the_k_point_error": true, "anisotropy_field_T": 8.9, "magnetic_hardness_parameter": 2.39, "bound_on_the_energy_product_kJ_per_m3": 120, "spin_magnetisation_T": 0.78, "orbital_moments_μB": {"spins along [0.79 0 1]": {"Ti": -0.025, "Fe1": 0.05, "Fe2": 0.069, "Pt1": 0.045, "Pt2": 0.038}, "spins along b": {"Ti": -0.022, "Fe1": 0.052, "Fe2": 0.072, "Pt1": 0.047, "Pt2": 0.038}}}, "structure": {"cell": {"a": 8.61, "b": 3.825, "c": 8.166, "beta": 106.58}, "sites": [["Ti", "4i", 0.3363, 0, 0.7823], ["Fe", "2a", 0, 0, 0], ["Fe", "4i", 0.3355, 0, 0.4494], ["Pt", "4i", 0.0053, 0, 0.3346], ["Pt", "4i", 0.3314, 0, 0.1133]], "relaxed_in": "r²SCAN", "starting_structure": "a calculated one from the Alexandria database"}, "ground_state": {"method": "r²SCAN", "program": "dft", "energy_above_hull_meV_per_atom": 76, "magnetic_order": "ferromagnetic"}, "notes_on_the_results": {"notes": ["Spin–orbit coupling is added to the collinear state by second variation. In r²SCAN the spin moments within atomic spheres are Ti −0.43, Fe1 2.95, Fe2 3.16, Pt1 0.21, Pt2 0.18 μB. The magnetic atoms are taken to be those of Fe1 and Fe2.", "The easiest direction is [0.79 0 1]. Spins along b cost 0.73 meV per magnetic atom more, and along [4 0 −3], the hardest, 0.97. The barrier between the first two is K = 2.74 MJ/m³, to within about 0.19 from the k-points and how they are summed.", "In meV per magnetic atom, the energy along b less that along [0.79 0 1] is made of +0.71 from spin–orbit coupling in second variation with smearing, +0.05 from removing the smearing and −0.02 from the dipolar fields between the atoms (without a sample's shape). Half the change in each element's spin–orbit energy is Ti +0.00, Fe −0.14, Pt +0.73. That splits what two elements cause together equally between them, and would add up to the first part if second order were exact.", "Orbital moments are means over a site's atoms, projected on orthogonalised (Löwdin) atomic orbitals, in second variation, and positive where parallel to the atom's spin.", "The dipolar part is summed over the spin density of the run without spin–orbit coupling. It leaves out each atom's field on itself, taking an atom to be all the points that lie nearest to it.", "In its projected form, r²SCAN sees the spin density only along the direction that is being tested, so a tilt of the spins away from that direction has no exchange field. Symmetry lets the spins cant when they lie along some of these directions. The projected form leaves out the energy of that canting, which can exceed the whole anisotropy, and reverse its sign.", "The finest k-mesh has 2,400 points. The directions' energies are summed on it by tetrahedra, which have no smearing but converge more slowly with the k-mesh. The density, the spin and orbital moments and the elements' shares have a Gaussian smearing of 0.1 eV. The PAW data and the cutoff, of 627 eV, are the defaults of the DFT code."]}, "run_times": {"this_property": ["r²SCAN single point (9 atoms, 300 k-points, spin-polarised): 71 s on 4 vCPUs (Intel Xeon).", "NumPy and SciPy, dipolar sum over the spin density: 9 s on 4 vCPUs (Intel Xeon).", "r²SCAN single point with force-theorem magnetic anisotropy, continued from the converged state, 2 runs (9 atoms, 300 k-points, spin-polarised): 3.8 min and 15 min (2,400-point k-mesh for the non-self-consistent bands) on 4 vCPUs (Intel Xeon).", "Together these used 82 vCPU-minutes."]}}